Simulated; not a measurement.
{"formula": "V6PdGe", "space_group": "Pm-3", "property": "magnetic ground state among collinear orders", "method": {"name": "r²SCAN", "program": "dft", "known_error": "On metals of V to Ni other than oxides and halides in our tests, it told rightly whether a magnet has a net moment or is an antiferromagnet in 82 of 96, made strong magnets' net moments 14% too large on average, and gave moments to 13 of 22 that have no magnetic order. Its competing phases and elements may have used any of our builds. Put on one zero, their energies agreed within 0.13 meV per atom in nine of ten, but about one magnetic run in fifty ended in another state."}, "notes": ["The moments are spins alone, and a site's is that within a sphere whose radius is about 0.4 of its atom's shortest bond.", "Plain r²SCAN's moments in the antiferromagnetic metals that we tested were about right where the measured ones are large, but 1 to 2 μB too high where those are about 2 μB or less. Plain r²SCAN also gives moments, small or large, to many metals that have no magnetic order."], "caution": "Some of these results are doubtful; see the notes after them.", "structure": {"cell": {"a": 4.789}, "sites": [["V", "6f", 0.2507, 0, 0.5], ["Pd", "1a", 0, 0, 0], ["Ge", "1b", 0.5, 0.5, 0.5]], "relaxed_in": "r²SCAN", "starting_structure": "a calculated one, made by putting other elements into a structure from the Materials Project or the Crystallography Open Database and relaxing it with the learned potential PET-OMat"}, "values": {"magnetic_order": "antiferromagnetic", "kind_of_order_is_decided_in_this_method": true, "net_moment_μB_per_formula_unit": 0.0, "site_moments_μB": {"V": [0.85, -0.85]}, "list_of_orders": [{"order": "spins opposed in 2/3 of the V–V pairs at 2.37 Å, 2/3 at 2.39 Å and 1/3 at 2.92 Å (0.3 to 0.9 μB on V)", "energy_meV_per_magnetic_atom": -1.5}, {"order": "the ground state's order (spins opposed in all of the V–V pairs at 2.37 Å, all at 2.39 Å and half at 2.92 Å)", "energy_meV_per_magnetic_atom": -0.4}, {"order": "parallel spins (0.3 μB on V)", "energy_meV_per_magnetic_atom": 0}, {"order": "spins opposed in 2/3 of the V–V pairs at 2.37 Å, 2/3 at 2.39 Å and half at 2.92 Å (0.3 to 0.7 μB on V)", "energy_meV_per_magnetic_atom": 2.4}]}, "ground_state": {"method": "r²SCAN", "program": "dft", "energy_above_hull_meV_per_atom": 28}, "notes_on_the_results": {"notes": ["By their coarse meshes of k-points, the list's energies can be several meV off.", "Spins are opposed in all of the V–V pairs at 2.39 Å and in half at 2.93 Å. The spins form alternating (111) layers, 1.4 Å apart.", "This is the lowest state found from 11 collinear starts. The list's distances and energies, per V, are from rougher runs with fewer k-points, on the structure relaxed from parallel spins. With the two compared states relaxed and with the full k-points, this state lies 4.7 meV per V below parallel spins. The order that is lowest in the list has no final run to set against this one, so the pattern of the opposed spins is in doubt. The list leaves out further states, from +4.4 up.", "In its magnetic order, a distortion strains the crystal by up to 0.7% and shifts atoms by up to 0.02 Å, which is averaged out in the structure that is given."]}}